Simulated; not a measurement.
{"formula": "Cs2CuMnCl6", "space_group": "P4/nmm", "property": "band gap", "method": {"name": "HSE06, without phonons or spin–orbit coupling", "program": "dft", "known_error": "In our tests on 44 magnetic insulators of 3d metals, HSE06 missed the measured gap, mostly an edge of absorption, by 0.7 eV on average, and was usually too wide."}, "notes": ["Whether the gap is direct is left open, since the calculated cell is nearly 2 copies of a smaller one, whose bands it folds together.", "HSE06 can hold up moments and open a false gap in a compound that is really a metal, as many with one d electron or a mixed valence are.", "The remaining notes are on the crystal's structure and ground state.", "r²SCAN binds monovalent Cu in halides too weakly against divalent Cu and the metal, by 0.3 to 0.5 eV for each Cu atom in our tests against measurement. So it makes the real CuCl, CuBr and CuI unstable, and halides with less Cu too stable.", "r²SCAN+U+rVV10 can choose the wrong magnetic order, or give one to a crystal that really has none."], "caution": "The crystal's structure or ground state is in some doubt; see the notes after the results.", "structure": {"origin_choice": 2, "cell": {"a": 6.958, "c": 10.555}, "sites": [["Cs", "2a", 0.75, 0.25, 0], ["Cs", "2b", 0.75, 0.25, 0.5], ["Cu", "2c", 0.25, 0.25, 0.2492], ["Mn", "2c", 0.25, 0.25, 0.7501], ["Cl", "2c", 0.25, 0.25, 0.5244], ["Cl", "2c", 0.25, 0.25, 0.976], ["Cl", "8j", 0.014, 0.014, 0.2498]], "relaxed_in": "r²SCAN+U+rVV10 (U = 1.7 eV on Mn)", "starting_structure": "a calculated one from the Alexandria database"}, "values": {"band_gap_eV": 1.65, "gap_type": null, "least_direct_gap_eV": null, "sizes_of_the_largest_moments_within_atomic_spheres_μB": {"Mn": 4.34, "Cu": 0.6}}, "ground_state": {"method": "r²SCAN+U+rVV10", "program": "dft", "energy_above_hull_meV_per_atom": 7, "band_gap_eV": 0.4, "magnetic_order": "ferrimagnetic"}, "notes_on_the_results": {"notes": ["The remaining notes are on the crystal's structure and ground state.", "The crystal's structure is within 0.1 Å of space group I4/mmm.", "The crystal's relaxation began in space group I4/mmm with 10 atoms in the primitive cell, and didn't keep that symmetry.", "The gap depends on the magnetic order: on the k-points of the final runs in r²SCAN+U+rVV10, an order with opposed spins at +5.7 meV per Mn has a gap about 0.4 eV wider than the given order's."]}, "run_times": {"this_property": ["HSE06 single point with band energies (20 atoms, 16 k-points, bands at 3 k-points, spin-polarised): 41 s on 16 vCPUs (AMD EPYC)."]}}